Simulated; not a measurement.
{"formula": "BaSmCuS3", "space_group": "Cmcm", "property": "large polarons", "method": {"name": "r²SCAN, by Fröhlich's model and Feynman's solution of it, from the band masses, the Born charges and the vibrations at Γ", "program": "our DFT code", "known_error": "In our tests on six simple semiconductors and halides, the electrons' coupling lay within 20% of the value that follows from measurements in five (listed by Devreese, arXiv:cond-mat/0004497) and was half of it in CuCl (whose measured phonon we took from memory), and holes, edges of d or f bands and compounds of Pb, Bi or Po weren't tested; none of those tests used our PAW files with 4f in the core."}, "notes": ["With 4f held in the core, the band edges are those of the other electrons, and the real crystal may have a 4f level between them.", "Masses are in electron masses, at the polar phonons' energy from each band edge, and α is the Fröhlich coupling. The model leaves out short-range forces, which can trap a carrier whatever its α.", "Here k is in the reciprocal vectors of the cell that is given.", "The remaining notes are on the crystal's structure and ground state.", "Sm is calculated as trivalent, with its 4f electrons held in the core, so their moment and levels are left out. Its PAW file is pslibrary's, regenerated with an added f projector that was set by agreement with VASP.", "Sm's empty 4f level may really lie below the conduction band, and narrow the gap.", "r²SCAN puts Cu's and Ag's filled d levels too high, so such a compound's gap is typically 0.6 to 1.1 eV too narrow, and can close."], "caution": "Some of these results are doubtful; see the notes after them.", "values": {"electron_frohlich_coupling": 1.66, "electron_polaron_binding_meV": 51, "electron_polaron_mass_m_e": 0.83, "hole_frohlich_coupling": 2.01, "hole_polaron_binding_meV": 61, "hole_polaron_mass_m_e": 1.3, "mean_longitudinal_polar_phonon_meV": 30}, "structure": {"cell": {"a": 4.057, "b": 13.561, "c": 10.436}, "sites": [["Ba", "4c", 0, 0.2557, 0.25], ["Sm", "4a", 0, 0, 0], ["Cu", "4c", 0, 0.5317, 0.25], ["S", "4c", 0, 0.9331, 0.25], ["S", "8f", 0, 0.367, 0.5693]], "relaxed_in": "r²SCAN", "starting_structure": "a calculated one from the Open Quantum Materials Database"}, "ground_state": {"method": "r²SCAN", "program": "our DFT code", "energy_above_hull_meV_per_atom": 0, "magnetic_order_without_4f_moments": "none"}, "notes_on_the_results": {"notes": ["ε∞ is 6.11 and ε₀ is 14.7, and 1/ε∞ − 1/ε₀, as a mean over directions, is 0.0954. The longitudinal polar modes that screen most lie between 16 and 38 meV.", "Electrons, at the zone-boundary point k = (0, 1, 0): the conductivity mass is 0.60, and α uses ⟨√m⟩² = 0.63. Summed over the polar modes, α is 1.66, and with a mean phonon of 30 meV the length √(ħ/2mω) is 14.2 Å. The polaron is bound by 50.5 meV, and its mass is 0.83.", "Holes, at Γ: the conductivity mass is 0.79, and α uses ⟨√m⟩² = 0.92. Summed over the polar modes, α is 2.01, and with a mean phonon of 30 meV the length √(ħ/2mω) is 11.8 Å. The polaron is bound by 61.2 meV, and its mass is 1.3. With the band's anisotropy, the coupling is taken to add to the polaron's mass as α = 2.40 would in a round band. By direction and band, the masses run from about 0.35 to 1.6 or more, so one mass stands for them only roughly.", "With so narrow a calculated gap, ε∞ and a light band's mass can be far off, and the polarons' values with them.", "The remaining notes are on the crystal's structure and ground state.", "Learned potentials relaxed some other structures of this formula and put them higher, and DFT didn't calculate them, so one may still be lower."]}, "run_times": {"this_property": ["Our DFT code, r²SCAN DFPT Γ-point phonons, permittivity and Born charges with their ground state (12 atoms, 81 k-points, 160-point k-mesh for the field's response in a reduced basis, 336-point k-mesh for the sum of the electric susceptibility): 7.0 min on 16 vCPUs (AMD EPYC).", "Our DFT code, r²SCAN single point with band energies, 3 runs (12 atoms, 48 k-points): from 14 s (bands at 7 k-points) to 27 s (bands at 56 k-points) on 4 vCPUs (AMD EPYC), summing to 68 s.", "Together these used 2.0 vCPU-hours."]}}